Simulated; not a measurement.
{"series": "Ions by the loss of F from GeFClₙ, in the gas", "what_changes": "the number of Cl ligands, n", "about": "These values are gathered from the members' own records, and the series may have further members that aren't given here. A pair of members is compared in the methods that have both. The methods disagree on it if two put it in opposite orders, each by more than any stated margin, and it's otherwise too close to tell if one is within that margin. Signs are counted likewise. A percentage is null where the mean size is within the margin. Agreement between methods doesn't show that they're right.", "quantities": [{"quantity": "the threshold at 0 K of dissociative attachment, with the electron on what is lost, in eV", "methods_and_checks": ["A threshold is the least energy that an electron has to bring for the parts at rest, with no barrier or resonance calculated, and a negative one means that the step gives out energy. Single points in PySCF, in a triple-zeta basis with diffuse functions (quadruple zeta for CCSD(T)), on ωB97X-D3(BJ) structures, with a shared spin–orbit shift and, unless the value is vertical, zero-point energy. A member may never have been made. Each ion has the lowest form that any start reached. Other isomers weren't searched for, and may lie lower. Thresholds of attachment aren't checked against measurements."], "members": [{"member": "e⁻ + GeF → Ge + F⁻", "note": "One determinant may give only part of the spin–orbit lowering of the free Ge, so thresholds that produce it may be too high.", "ωB97M-V": 1.94, "PBE0-D3(BJ)": 1.96, "r²SCAN-D4": 2.04, "B2GP-PLYP-D3(BJ)": 1.91, "CCSD(T)": 1.89}, {"member": "e⁻ + GeFCl → GeCl + F⁻", "ωB97M-V": 2.1, "PBE0-D3(BJ)": 2.08, "r²SCAN-D4": 2.16, "B2GP-PLYP-D3(BJ)": 2.07, "CCSD(T)": 2.1}, {"member": "e⁻ + GeFCl2 → GeCl2 + F⁻", "ωB97M-V": -0.23, "PBE0-D3(BJ)": -0.08, "r²SCAN-D4": 0.05, "B2GP-PLYP-D3(BJ)": -0.2, "CCSD(T)": -0.17}, {"member": "e⁻ + GeFCl3 → GeCl3 + F⁻", "ωB97M-V": 1.73, "PBE0-D3(BJ)": 1.68, "r²SCAN-D4": 1.7, "B2GP-PLYP-D3(BJ)": 1.73, "CCSD(T)": 1.87}], "agreement": {"margin": 0.05, "all methods": {"on_each_member's_sign": {"agree": 3, "disagree": 0, "too_close_to_tell": 1}, "on_each_pair's_order": {"agree": 5, "disagree": 0, "too_close_to_tell": 1}}, "PBE0-D3(BJ) against ωB97M-V": {"on_each_member's_sign": {"agree": 4, "disagree": 0}, "on_each_pair's_order": {"agree": 6, "disagree": 0}, "mean_difference": 0.025, "mean_absolute_difference_as_percent_of_the_mean_size": 4.0, "mean_absolute_difference_in_changes_between_members_as_percent_of_their_mean_size": 8.9}, "r²SCAN-D4 against ωB97M-V": {"on_each_member's_sign": {"agree": 3, "disagree": 0, "too_close_to_tell": 1}, "on_each_pair's_order": {"agree": 6, "disagree": 0}, "mean_difference": 0.103, "mean_absolute_difference_as_percent_of_the_mean_size": 7.8, "mean_absolute_difference_in_changes_between_members_as_percent_of_their_mean_size": 13.5}, "B2GP-PLYP-D3(BJ) against ωB97M-V": {"on_each_member's_sign": {"agree": 4, "disagree": 0}, "on_each_pair's_order": {"agree": 6, "disagree": 0}, "mean_difference": -0.0075, "mean_absolute_difference_as_percent_of_the_mean_size": 1.5, "mean_absolute_difference_in_changes_between_members_as_percent_of_their_mean_size": 2.9}, "CCSD(T) against ωB97M-V": {"on_each_member's_sign": {"agree": 4, "disagree": 0}, "on_each_pair's_order": {"agree": 5, "disagree": 0, "too_close_to_tell": 1}, "mean_difference": 0.0375, "mean_absolute_difference_as_percent_of_the_mean_size": 4.2, "mean_absolute_difference_in_changes_between_members_as_percent_of_their_mean_size": 8.8}}}, {"quantity": "the threshold at 0 K of dissociative ionisation, in eV", "methods_and_checks": ["A threshold is the least energy that an electron has to bring for the parts at rest, with no barrier or resonance calculated, and a negative one means that the step gives out energy. Single points in PySCF, in a triple-zeta basis with diffuse functions (quadruple zeta for CCSD(T)), on ωB97X-D3(BJ) structures, with a shared spin–orbit shift and, unless the value is vertical, zero-point energy. A member may never have been made. Each ion has the lowest form that any start reached. Other isomers weren't searched for, and may lie lower. The check that follows covers only the members that are marked as within it. On 16 measured thresholds of dissociative ionisation (of halomethanes, three hydrides and three carbonyls), ωB97M-V is off by a mean of 0.25 eV (2.1%), which passes the limit of 3% that was set beforehand, as do its trends."], "members": [{"member": "e⁻ + GeF → Ge⁺ + F + 2 e⁻", "ωB97M-V": 12.93, "PBE0-D3(BJ)": 13.0, "r²SCAN-D4": 13.28, "B2GP-PLYP-D3(BJ)": 12.98, "CCSD(T)": 13.03}, {"member": "e⁻ + GeFCl → GeCl⁺ + F + 2 e⁻", "ωB97M-V": 12.75, "PBE0-D3(BJ)": 12.72, "r²SCAN-D4": 12.92, "B2GP-PLYP-D3(BJ)": 12.76, "CCSD(T)": 12.82}, {"member": "e⁻ + GeFCl2 → GeCl2⁺ + F + 2 e⁻", "ωB97M-V": 13.24, "PBE0-D3(BJ)": 13.17, "r²SCAN-D4": 13.33, "B2GP-PLYP-D3(BJ)": 13.24, "CCSD(T)": 13.33}, {"member": "e⁻ + GeFCl3 → GeCl3⁺ + F + 2 e⁻", "ωB97M-V": 13.55, "PBE0-D3(BJ)": 13.43, "r²SCAN-D4": 13.58, "B2GP-PLYP-D3(BJ)": 13.54, "CCSD(T)": 13.65}], "agreement": {"margin": 0.05, "all methods": {"on_each_member's_sign": {"agree": 4, "disagree": 0}, "on_each_pair's_order": {"agree": 5, "disagree": 0, "too_close_to_tell": 1}}, "PBE0-D3(BJ) against ωB97M-V": {"on_each_member's_sign": {"agree": 4, "disagree": 0}, "on_each_pair's_order": {"agree": 6, "disagree": 0}, "mean_difference": -0.0375, "mean_absolute_difference_as_percent_of_the_mean_size": 0.6, "mean_absolute_difference_in_changes_between_members_as_percent_of_their_mean_size": 22.5}, "r²SCAN-D4 against ωB97M-V": {"on_each_member's_sign": {"agree": 4, "disagree": 0}, "on_each_pair's_order": {"agree": 5, "disagree": 0, "too_close_to_tell": 1}, "mean_difference": 0.16, "mean_absolute_difference_as_percent_of_the_mean_size": 1.2, "mean_absolute_difference_in_changes_between_members_as_percent_of_their_mean_size": 38.4}, "B2GP-PLYP-D3(BJ) against ωB97M-V": {"on_each_member's_sign": {"agree": 4, "disagree": 0}, "on_each_pair's_order": {"agree": 6, "disagree": 0}, "mean_difference": 0.0125, "mean_absolute_difference_as_percent_of_the_mean_size": 0.1, "mean_absolute_difference_in_changes_between_members_as_percent_of_their_mean_size": 7.0}, "CCSD(T) against ωB97M-V": {"on_each_member's_sign": {"agree": 4, "disagree": 0}, "on_each_pair's_order": {"agree": 6, "disagree": 0}, "mean_difference": 0.09, "mean_absolute_difference_as_percent_of_the_mean_size": 0.7, "mean_absolute_difference_in_changes_between_members_as_percent_of_their_mean_size": 3.7}}}, {"quantity": "the threshold at 0 K of dissociative attachment, with the electron on what remains, in eV", "methods_and_checks": ["A threshold is the least energy that an electron has to bring for the parts at rest, with no barrier or resonance calculated, and a negative one means that the step gives out energy. Single points in PySCF, in a triple-zeta basis with diffuse functions (quadruple zeta for CCSD(T)), on ωB97X-D3(BJ) structures, with a shared spin–orbit shift and, unless the value is vertical, zero-point energy. A member may never have been made. Each ion has the lowest form that any start reached. Other isomers weren't searched for, and may lie lower. Thresholds of attachment aren't checked against measurements."], "members": [{"member": "e⁻ + GeF → Ge⁻ + F", "ωB97M-V": 4.12, "PBE0-D3(BJ)": 3.86, "r²SCAN-D4": 3.89, "B2GP-PLYP-D3(BJ)": 4.1, "CCSD(T)": 3.96}, {"member": "e⁻ + GeFCl → GeCl⁻ + F", "ωB97M-V": 4.21, "PBE0-D3(BJ)": 3.98, "r²SCAN-D4": 4.05, "B2GP-PLYP-D3(BJ)": 4.18, "CCSD(T)": 4.15}, {"member": "e⁻ + GeFCl2 → GeCl2⁻ + F", "ωB97M-V": 1.69, "PBE0-D3(BJ)": 1.66, "r²SCAN-D4": 1.82, "B2GP-PLYP-D3(BJ)": 1.73, "CCSD(T)": 1.74}, {"member": "e⁻ + GeFCl3 → GeCl3⁻ + F", "ωB97M-V": 1.19, "PBE0-D3(BJ)": 1.16, "r²SCAN-D4": 1.27, "B2GP-PLYP-D3(BJ)": 1.27, "CCSD(T)": 1.37}], "agreement": {"margin": 0.05, "all methods": {"on_each_member's_sign": {"agree": 4, "disagree": 0}, "on_each_pair's_order": {"agree": 6, "disagree": 0}}, "PBE0-D3(BJ) against ωB97M-V": {"on_each_member's_sign": {"agree": 4, "disagree": 0}, "on_each_pair's_order": {"agree": 6, "disagree": 0}, "mean_difference": -0.138, "mean_absolute_difference_as_percent_of_the_mean_size": 4.9, "mean_absolute_difference_in_changes_between_members_as_percent_of_their_mean_size": 7.7}, "r²SCAN-D4 against ωB97M-V": {"on_each_member's_sign": {"agree": 4, "disagree": 0}, "on_each_pair's_order": {"agree": 6, "disagree": 0}, "mean_difference": -0.045, "mean_absolute_difference_as_percent_of_the_mean_size": 5.4, "mean_absolute_difference_in_changes_between_members_as_percent_of_their_mean_size": 11.5}, "B2GP-PLYP-D3(BJ) against ωB97M-V": {"on_each_member's_sign": {"agree": 4, "disagree": 0}, "on_each_pair's_order": {"agree": 6, "disagree": 0}, "mean_difference": 0.0175, "mean_absolute_difference_as_percent_of_the_mean_size": 1.5, "mean_absolute_difference_in_changes_between_members_as_percent_of_their_mean_size": 3.4}, "CCSD(T) against ωB97M-V": {"on_each_member's_sign": {"agree": 4, "disagree": 0}, "on_each_pair's_order": {"agree": 6, "disagree": 0}, "mean_difference": 0.0025, "mean_absolute_difference_as_percent_of_the_mean_size": 4.0, "mean_absolute_difference_in_changes_between_members_as_percent_of_their_mean_size": 9.8}}}]}